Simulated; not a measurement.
{"formula": "U2CuSb4", "space_group": "P-4m2", "property": "Mössbauer parameters", "of": {"nucleus": "121Sb"}, "method": {"name": "r²SCAN", "program": "dft", "known_error": "In our tests its isomer shifts missed 16 measured ones by 0.5 mm/s on average, and its quadrupole couplings missed 83 measured ones of various elements, three of them Sb's, by 10% in the median."}, "notes": ["The parameters are for atoms at rest. Velocities are for the γ ray of 37.13 keV. The coupling is eQVzz, for the ground level's tabulated quadrupole moment Q of −543 mb (Stone, IAEA, INDC(NDS)-0833, 2021). A site's number counts its element's sites in the structure's order.", "The hyperfine field rests on the calculated magnetic order, leaves out its orbital and dipolar parts, and isn't given as a value. At Sb in Pd₂MnSb it was 15% too large (Phys. Rev. C 13, OSTI 7362589).", "The isomer shift is against InSb, from the density at the nucleus by a straight line that is fitted to the measured shifts of 16 sites. In our tests that line put InSb itself at +0.47 mm/s, and not at zero. How well it ranks similar crystals hasn't been tested.", "Spin–orbit coupling is left out, which can move the gradients at and beside U and Sb. In our tests it moved some heavy elements' by next to nothing, and Bi's in Bi₂Se₃ by over half.", "The gradients are those of the magnetic state, whose order, uneven filling of the orbitals or slight distortion can give a site a gradient or an asymmetry that the structure's symmetry forbids.", "A range runs over a site's atoms, which the magnetic state makes differ.", "The remaining notes are on the crystal's structure and ground state.", "A partly filled 5f shell has several states in r²SCAN, and a calculation can end in one that is up to 0.1 eV per atom above the lowest, with another gap and another ranking of the magnetic orders. In our tests, r²SCAN's volumes for metals with moments on uranium ran from 4% too small to 7% too large.", "DFT can miss strong correlation in the 5f bands of uranium, so the real states at the Fermi level may be quite different.", "r²SCAN can give a metal moments that are too large, or that the real one lacks, and can choose the wrong order."], "caution": "The crystal's structure or ground state is in some doubt; see the notes after the results.", "values": {"sites": {"Sb1": {"isomer_shift_mm_per_s": -0.56, "quadrupole_coupling_mm_per_s": 14.7, "Vzz_1e21_V_per_m2": -33.5, "asymmetry": 0.02, "Vzz_axis": "along c", "contact_hyperfine_field_T": null}, "Sb2": {"isomer_shift_mm_per_s": {"from": -0.91, "to": -0.84}, "quadrupole_coupling_mm_per_s": 15.57, "Vzz_1e21_V_per_m2": -35.5, "asymmetry": 0, "Vzz_axis": "along c", "contact_hyperfine_field_T": null}, "Sb3": {"isomer_shift_mm_per_s": 1.1, "quadrupole_coupling_mm_per_s": -4.97, "Vzz_1e21_V_per_m2": 11.3, "asymmetry": 0.63, "Vzz_axis": "along c", "contact_hyperfine_field_T": null}}, "mean_isomer_shift_mm_per_s": 0.19}, "structure": {"cell": {"a": 4.357, "c": 9.467}, "sites": [["U", "2g", 0, 0.5, 0.2387], ["Cu", "1a", 0, 0, 0], ["Sb", "1c", 0.5, 0.5, 0.5], ["Sb", "1d", 0, 0, 0.5], ["Sb", "2g", 0, 0.5, 0.8546]], "relaxed_in": "r²SCAN", "starting_structure": "a calculated one from the Alexandria database"}, "ground_state": {"method": "r²SCAN", "program": "dft", "energy_above_hull_meV_per_atom": 0, "magnetic_order": "antiferromagnetic"}, "notes_on_the_results": {"notes": ["At Sb1 the calculation gives a contact hyperfine field of zero.", "At Sb2 the calculation gives a contact hyperfine field of size 0.0 to 19.8 T.", "At Sb3 the calculation gives a contact hyperfine field of zero.", "By Löwdin's projections, Sb1's valence shell holds 1.59 s and 3.32 p electrons, of which the p orbital along the axis of Vzz holds 1.30 electrons, and the two across it 1.01 each on average; Sb2's valence shell holds 1.60 s and 3.26 p electrons, of which the p orbital along the axis of Vzz holds 1.29 electrons, and the two across it 0.98 each on average; Sb3's valence shell holds 1.51 s and 3.65 p electrons, of which the p orbital along the axis of Vzz holds 1.18 electrons, and the two across it 1.23 each on average. These counts move charge from anions to cations, so they compare only between sites with like neighbours, and to about 0.03 electron. In our tests such counts followed large changes of a gradient, but not always those of about 10%. In a few test crystals an s electron was worth about −19 mm/s of shift, and a p electron +1.", "The remaining notes are on the crystal's structure and ground state.", "The ground state's moments on uranium are the spins alone, without the orbital moments that spin–orbit coupling brings. The real moments on uranium, and their order, may be quite different, and in many such metals they vanish."]}, "run_times": {"this_property": ["r²SCAN single point with electric field gradients, 2 runs (28 atoms, spin-polarised): 4.6 min (5×5×5 k-mesh) and 5.3 min (150 k-points) on 16 vCPUs (Intel Xeon).", "r²SCAN single point (28 atoms, 128 k-points, spin-polarised): 4.1 min on 16 vCPUs (Intel Xeon).", "Together these used 3.8 vCPU-hours."]}}